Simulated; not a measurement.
{"formula": "Zr2Pd3Au4", "space_group": "C2/m", "property": "Bader charges", "method": {"name": "r²SCAN, with Bader's analysis of the density", "program": "our DFT code", "known_error": "In our tests on over 100 crystals, our DFT code's and VASP's mean charges of an element differed by 0.01 e in the median, and by about 0.3 e at most, in perchlorates, where our DFT code's match a calculation with all the electrons."}, "notes": ["Sites are numbered by element in the order of the structure's list, and are given only where an element's atoms differ by 0.05 e or more.", "A Bader charge is not an oxidation state: in a salt it's usually smaller, and in an alloy it also counts how the atoms share the space.", "Our own script averages the atoms' charges, and gives any maximum of the density on a bond between two like atoms of a non-metal or metalloid to those atoms.", "Electrons between the atoms, as in an electride, count as an atom's unless the density has a maximum there.", "The values leave out spin–orbit coupling."], "structure": {"cell": {"a": 9.379, "b": 4.015, "c": 8.781, "beta": 111.01}, "sites": [["Zr", "4i", 0.329, 0, 0.7686], ["Pd", "2a", 0, 0, 0], ["Pd", "4i", 0.3289, 0, 0.439], ["Au", "4i", 0.0044, 0, 0.3354], ["Au", "4i", 0.3354, 0, 0.1098]], "relaxed_in": "r²SCAN", "starting_structure": "a calculated one from the Alexandria database"}, "values": {"mean_charges_e": {"Zr": 1.86, "Pd": -0.43, "Au": -0.61}, "charges_of_unlike_sites_e": {"Au1": -0.55, "Au2": -0.66}, "mean_basin_volumes_Å3": {"Zr": 12.7, "Pd": 17.1, "Au": 19.4}}, "ground_state": {"method": "r²SCAN", "program": "our DFT code", "energy_above_hull_meV_per_atom": 10, "magnetic_order": "none"}, "run_times": {"this_property": ["Our DFT code, r²SCAN single point with Bader charges (9 atoms, 675 k-points): 13 s on 16 vCPUs (AMD EPYC)."]}}